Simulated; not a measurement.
{"formula": "YAgGa2Al", "space_group": "I-4m2", "property": "relaxed structure and formation energy", "method": {"name": "r²SCAN", "program": "dft", "known_error": "On alloys and other crystals with few anions or none in our tests, it missed measured formation enthalpies by 0.05 eV per atom and volumes by 1.5% on average. Its competing phases and elements may have used one too. Put on one zero, their energies agreed within 0.13 meV per atom in nine of ten, but about one magnetic run in fifty ended in another state."}, "notes": ["A learned potential took the relaxation's first steps, and DFT finished it. No distortion of lower symmetry was looked for, except any that an order of spins or orbitals brings, so the crystal may be unstable against one.", "The hull is built from a list of measured and predicted phases of these elements, in the same method. Most of those were relaxed by a learned potential and then loosely by DFT, which in a few left the potential's cell as it was.", "In our tests the cohesive energies of 22 transition metals missed by 0.4 eV per atom on average, and a compound carries its elements' errors in proportion.", "The states at the Fermi level are averaged over about 0.1 eV.", "Our list of phases has no other structure of this formula, so none was compared."], "structure": {"cell": {"a": 4.135, "c": 11.076}, "sites": [["Y", "2a", 0, 0, 0], ["Ag", "2c", 0, 0.5, 0.25], ["Ga", "4e", 0, 0, 0.3917], ["Al", "2d", 0, 0.5, 0.75]], "relaxed_in": "r²SCAN", "before_relaxation": {"source": "a calculated one from the Alexandria database", "space_group": "I-4m2", "cell": {"a": 4.16, "c": 11.182}, "sites": [["Y", "2a", 0, 0, 0], ["Ag", "2c", 0, 0.5, 0.25], ["Ga", "4e", 0, 0, 0.392], ["Al", "2d", 0, 0.5, 0.75]]}}, "values": {"formation_energy_eV_per_atom": -0.501, "energy_above_hull_meV_per_atom": 0, "cohesive_energy_eV_per_atom": 3.75, "band_gap_eV": 0.0, "states_at_fermi_level_per_eV_per_atom": 0.19, "unenhanced_sommerfeld_coefficient_mJ_per_K2_per_mol_of_atoms": 0.46, "density_g_per_cm3": 6.37, "volume_Å3_per_atom": 18.94, "magnetic_order": "none", "dimensions_of_bonding": 3, "is_polar": false, "nearest_neighbours_Å": {"Ga–Ga": 2.4, "Ag–Ga": 2.6, "Ga–Al": 2.6, "Y–Ga": 3.16}, "neighbours": {"Y": "8 Ga at 3.16 Å, 4 Ag at 3.46 Å and 4 Al at 3.46 Å", "Ag": "4 Ga at 2.60 Å, 4 Al at 2.92 Å and 4 Y at 3.46 Å [distorted cuboctahedron]", "Ga": "1 Ga at 2.40 Å, 2 Ag at 2.60 Å, 2 Al at 2.60 Å and 4 Y at 3.16 Å", "Al": "4 Ga at 2.60 Å, 4 Ag at 2.92 Å and 4 Y at 3.46 Å [distorted cuboctahedron]"}, "lowest_mixture_of_other_formulas": [{"formula": "YGa2", "space_group": "P6/mmm", "share_of_atoms": 0.6, "formation_energy_eV_per_atom": -0.773, "structure_is_from": "the Materials Project"}, {"formula": "AgAl", "space_group": "Pmmn", "share_of_atoms": 0.4, "formation_energy_eV_per_atom": -0.043, "structure_is_from": "Alexandria"}], "energy_above_that_mixture_meV_per_atom": -19}, "notes_on_the_results": {"notes": ["The formation energy is relative to hcp Y (ferromagnetic in r²SCAN, unlike the real metal; the moments lower it by about 40 meV per atom), fcc Ag, α-Ga and fcc Al.", "The relaxed crystal is itself among the listed phases, one from Alexandria.", "No lower state came from starting with parallel spins."]}, "run_times": {"relaxation_and_ground_state": ["The learned potential PET-MAD, first guess at the structure, which DFT may not use (5 atoms): 12 s on 4 vCPUs (Intel Xeon).", "r²SCAN single point, 5 runs (5 atoms): from 6 s (400 k-points, light settings) to 12 s (400 k-points, spin-polarised, light settings) on 4 vCPUs (AMD EPYC), summing to 50 s.", "r²SCAN relaxation (5 atoms, 400 k-points, 5 steps): 13 s on 4 vCPUs (AMD EPYC).", "r²SCAN single point with band energies (5 atoms, 512 k-points, bands at 187 k-points): 16 s on 4 vCPUs (AMD EPYC).", "Together these used 6.1 vCPU-minutes."]}}